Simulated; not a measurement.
{"property": "capture of carriers at a defect's level", "host": "Hf₀.₅Zr₀.₅O₂ in hafnia's polar orthorhombic form, with Hf and Zr in alternate (001) planes", "formula": "HfZrO4", "space_group": "Pc", "defect": "Sc on a site of Hf next to Y on a site of Zr", "symbol": "Sc_Hf–Y_Zr", "level": "(-1/-2)", "series": ["Capture at the levels of Sc_Hf–Y_Zr in Hf₀.₅Zr₀.₅O₂ in hafnia's polar orthorhombic form, with Hf and Zr in alternate (001) planes", "Capture at the (-1/-2) level of Sc_Hf in Hf₀.₅Zr₀.₅O₂ in hafnia's polar orthorhombic form, with Hf and Zr in alternate (001) planes, alone and with a neighbouring defect", "Capture at the (-1/-2) level of Y_Zr in Hf₀.₅Zr₀.₅O₂ in hafnia's polar orthorhombic form, with Hf and Zr in alternate (001) planes, alone and with a neighbouring defect"], "method": "Every value is calculated by DFT, and not measured, in our plane-wave PAW DFT code. Each is under its method's name: the screened hybrid HSE06; DD-r²SCAN, which is r²SCAN with a share of 1/ε∞ = 0.205 of unscreened exact exchange; the middle-range hybrid HISS; or plain r²SCAN, whose gap is too narrow. The cell has 144 sites, on r²SCAN's lattice, with one mean-value k-point and smooth cutoffs centred on 510 eV (HSE06 and HISS) and 540 eV (DD-r²SCAN and r²SCAN). Each charge's start came from a search of many sites, shapes and spins in r²SCAN and HSE06, on an earlier build. HSE06 relaxed those starts. To find two states that a downhill path joins, one charge's structure is then given the other charge and relaxed. Each method relaxed both states at those spins, and followed each along the line through the minima, with closed shells kept unpolarised. Lower electronic states were searched for at both minima's structures, and not at the other points. The points take a looser SCF tolerance than the default, which moved a test's energy by under 0.2 meV. Where the carrier leaves its orbital on the defect, the difference of the two curves is extended as a straight line. Levels have Kumagai and Oba's correction (Phys. Rev. B 89, 195205), and count from that method's own band edges. The ions beyond the cell are added, as a second vibration that a point charge displaces, to the relaxation energies, Huang–Rhys factors, light, barriers and cross-sections. Cross-sections follow Alkauskas, Yan and Van de Walle (Phys. Rev. B 90, 075202), on each method's anharmonic curves. All take HSE06's electron–phonon coupling with the bands within 26 meV of the edge, uncorrected for the cell's charge, and a point charge's Sommerfeld factor at HSE06's harmonic mean mass. That analysis is by our own code. There is no spin–orbit coupling, dispersion term, vibrational entropy or narrowing of the gap by vibrations.", "lab_check": {"result": "This kind missed most of the marks that were set before it was compared with measurements. Only its levels passed. The figures are HSE06's, mostly for Si, Ge and GaN, and no gate oxide or silicon nitride was checked.", "levels": "Passed in HSE06 and DD-r²SCAN, and missed in the other two. 55 of 57 were found, and missed by 0.13 eV on average (10% of the gap), and by up to 0.67. DD-r²SCAN's missed by 0.13, HISS's by 0.18 and r²SCAN's by 0.28. Differences within a host missed by 0.14 eV, which is 90% of their mean size, though those over 0.2 eV had the right sign in 93% of pairs. The only three in oxides (Ga₂O₃ and ZnO) were all about 0.4 eV too shallow (34 to 71% of their depth). HSE06's gaps of GaN and AlN are 8% too narrow, and the other hybrids' 5 to 16% too wide. Oxides' gaps may be further off.", "relaxation_energies": "Missed. 20 were too large by 0.17 eV on average (53% of the measured mean), as an offset and not a factor, and the other hybrids' were larger still. In GaN about 0.07 eV of that comes from how the measured ones are defined. Changes within a host were good to 28%, and those over 0.1 eV had the right sign in 96% of pairs. Ten phonon energies were 37% too low, largely as they leave out the ions beyond the cell.", "light": "Missed. All 16 energies were too low, by 0.45 eV on average (17%; DD-r²SCAN's missed by 12% and HISS's by 11%) and by up to 1.3 in ZnO, though changes over 0.2 eV within a host all had the right sign. Ten widths in GaN were within 11% on average, but their order was unreliable.", "cross_sections": "Missed badly. 30 of 44 got a value. The 16 that release under three times their relaxation energy were off by a median factor of 10, and by up to 10⁵. The other 14 were off by a median factor of about 6,000, and by up to 10¹⁰ or more, nearly all too low, as were all 7 at attractive centres.", "barriers": "Missed. The cross-sections' own had a value for only 11, which missed by 0.02 eV on average, or as much as their size. Of the 16 classical barriers on the curves, 8 were under 0.1 eV, and the rest were 0.12 to 2.3 eV. So a high barrier or a small cross-section here doesn't show that the real capture is slow."}, "known_error": "A random sample, of 69 levels of 25 defects, was repeated in HSE06 in a cell about twice as large, at one k-point. In gaps over 2 eV the levels moved by 0.3% of the gap on average, the relaxation energies by 1.5% of their mean and the barriers by 5% of theirs. In narrower gaps those were 1.3%, 7% and 27%, the last mostly in a few cases. Cross-sections typically moved under twofold, but at worst by over 10⁵ (in Ge). By the later, fuller set of those repeats, about one in nine distances between the minima, and one in seven Huang–Rhys factors, moved by 10% or more. Searching 26 crossings in all coordinates changed their barriers by about 20% of their mean, and lowered 5 by over 0.1 eV. In a small cell, VASP's HSE06 repeated 172 sums of the two relaxation energies to 0.3% of their mean in the wider gaps, and to 0.5% in the narrower. In one more it ended in another electronic state, and was 55% higher. A barrier that rests on an extended curve is rough. Searching 61 defects again, with three times the random moves, found a lower state at 7 of their 183 stable charges (4%).", "definitions": "Q is the mass-weighted distance along the straight line from the higher charge's minimum (x = 0) to the lower's (x = 1). A charge's relaxation energy is its energy at the other's structure above its own minimum. Its phonon energy is from the cell's curvature along Q about that minimum, and its Huang–Rhys factor counts the phonons in its relaxation. A barrier on the curves is the least classical energy at which the two states meet, with the carrier at its band's edge. Tunnelling or a crossing off the line can make a real activation energy far lower, and a repulsive centre's field adds to it. Marcus's is (released − λ)²/4λ, for the mean relaxation energy λ, where the two are within twofold. A capture is inverted if it releases more than the final charge's relaxation energy. Light's energies are vertical ones, between the level and that band's edge. They're given where they lie in the gap and both charges keep the carrier on the defect, and don't show that it glows. A width is at half height, for a Gaussian. It takes one vibration along the line for all those in the cell, and so is narrower than they would give wherever soft and stiff ones both take part. A cross-section is for direct capture by many phonons alone, into one final structure, and is the coefficient over √(3kT/m), with the density-of-states mass. It leaves out capture through excited or hydrogen-like states, other vibrations, Auger capture and light, so a real one can be far larger. The carrier is taken to be in its band, though many oxides trap holes by themselves. A host's atom between the sites, with an empty site beside it, has sometimes just swung aside by about 1 Å, with its bonds whole. A small v is a vacancy.", "notes_with_values_in_HSE06_unless_they_name_another_method": ["In this host HSE06 traps a hole with no defect, about 0.35 eV from its band's edge. So a defect binds one only by as much as its level is deeper than that.", "Some of these results are doubtful; see the notes after them."], "band_gap_eV": {"HSE06": 5.62, "DD-r²SCAN": 6.33, "HISS": 6.49, "r²SCAN": 4.47}, "level_above_valence_band_eV": {"HSE06": 0.99, "DD-r²SCAN": 1.4, "HISS": 1.54, "r²SCAN": 0.34}, "distance_between_the_minima_u½Å": {"HSE06": 2.71, "DD-r²SCAN": 2.77, "HISS": 2.85, "r²SCAN": 2.34}, "longest_move_of_an_atom_Å": {"HSE06": 0.16, "DD-r²SCAN": 0.17, "HISS": 0.17, "r²SCAN": 0.16}, "part_of_each_relaxation_energy_from_ions_beyond_the_cell_eV": 0.29, "states": [{"charge": -1, "net_spin_μB": 1, "structure_in_HSE06": "One Sc lies on a 7-fold site of Hf, with 7 O at 2.10 to 2.33 Å. One Y lies on a 7-fold site of Zr, with 7 O at 2.14 to 2.36 Å. Those two atoms are 3.86 Å apart.", "relaxation_is_a_rough_one_from_an_extended_curve_in": "HSE06, DD-r²SCAN and r²SCAN", "relaxation_energy_eV": {"HSE06": 1.09, "DD-r²SCAN": 1.22, "HISS": 1.36, "r²SCAN": 0.74}, "phonon_energy_meV": {"HSE06": 32, "DD-r²SCAN": 33, "HISS": 33, "r²SCAN": 28}, "Huang_Rhys_factor": {"HSE06": 29.0, "DD-r²SCAN": 32.0, "HISS": 36.0, "r²SCAN": 20.0}}, {"charge": -2, "net_spin_μB": 0, "structure_in_HSE06": "One Sc lies on a 7-fold site of Hf, with 7 O at 2.01 to 2.37 Å. One Y lies on a 7-fold site of Zr, with 8 O at 2.15 to 3.06 Å. Those two atoms are 3.65 Å apart.", "relaxation_energy_eV": {"HSE06": 1.32, "DD-r²SCAN": 1.37, "HISS": 1.45, "r²SCAN": 1.06}, "phonon_energy_meV": {"HSE06": 35, "DD-r²SCAN": 35, "HISS": 36, "r²SCAN": 35}, "Huang_Rhys_factor": {"HSE06": 33.0, "DD-r²SCAN": 34.0, "HISS": 36.0, "r²SCAN": 26.0}}], "electron_capture": {"reaction": "Sc_Hf–Y_Zr(-1) + e⁻ → Sc_Hf–Y_Zr(-2)", "centre": "repulsive", "energy_released_eV": {"HSE06": 4.63, "DD-r²SCAN": 4.93, "HISS": 4.95, "r²SCAN": 4.13}, "Marcus's_barrier_eV": {"HSE06": 2.42, "DD-r²SCAN": "over 2.5", "HISS": 2.24, "r²SCAN": "over 2.5"}, "emitted_light_eV": {"HSE06": 3.31, "DD-r²SCAN": 3.56, "HISS": 3.51, "r²SCAN": 3.06}, "its_width_at_0_K_eV": {"HSE06": 0.58, "DD-r²SCAN": 0.58, "HISS": 0.59, "r²SCAN": 0.56}, "absorbed_light_that_frees_the_carrier_eV": {"HISS": 6.31}, "doubts_on_the_cross_section": "In HSE06 the capture releases over three times its relaxation energy, where one vibration gives far too little, and other routes usually take over. The coupling along the line is very weak, as it is where symmetry forbids it, so other vibrations, or a band just past the edge, may carry the capture.", "direct_multiphonon_cross_section_at_300_K_cm²": {"HSE06": "under 1e-24", "DD-r²SCAN": "under 1e-24", "HISS": "under 1e-24", "r²SCAN": "under 1e-24"}, "in_HSE06": {"coupling_eV_per_u½Å": 0.0034, "coupling_taken_at": "Sc_Hf–Y_Zr(-1)", "Sommerfeld_factor_at_300_K": 0.015}}, "hole_capture": {"reaction": "Sc_Hf–Y_Zr(-2) + h⁺ → Sc_Hf–Y_Zr(-1)", "centre": "attractive", "energy_released_eV": {"HSE06": 0.99, "DD-r²SCAN": 1.4, "HISS": 1.54, "r²SCAN": 0.34}, "barrier_rests_on_an_extended_curve_in": "HSE06, DD-r²SCAN, HISS and r²SCAN", "barrier_on_the_curves_eV": {"HSE06": 0.0, "DD-r²SCAN": 0.01, "HISS": 0.01, "r²SCAN": 0.06}, "Marcus's_barrier_eV": {"HSE06": 0.01, "DD-r²SCAN": 0.0, "HISS": 0.0, "r²SCAN": 0.09}, "emitted_light_eV": {"HISS": 0.18}, "absorbed_light_that_frees_the_carrier_eV": {"HSE06": 2.31, "DD-r²SCAN": 2.77, "HISS": 2.99, "r²SCAN": 1.41}, "doubts_on_the_cross_section": "A value over 1.7e-14 cm² passes what s-wave scattering allows at 300 K, so it only shows that the capture is very fast.", "direct_multiphonon_cross_section_at_300_K_cm²": {"HSE06": 6.5e-13, "DD-r²SCAN": 6e-13, "HISS": 6.3e-13, "r²SCAN": 7.4e-14}, "its_range_among_the_hybrids_in_decades": 0.0, "in_HSE06": {"coupling_eV_per_u½Å": 0.04, "coupling_taken_at": "Sc_Hf–Y_Zr(-1)", "Sommerfeld_factor_at_300_K": 18.0, "coefficient_at_300_K_cm³_per_s": 4.8e-06, "cross_section_cm²": {"150 K": 1.5e-12, "450 K": 3.8e-13}, "its_activation_energy_near_300_K_eV": -0.03}}, "agreement_between_methods": {"the_level_lies": {"in the gap's lower half": "HSE06, DD-r²SCAN, HISS and r²SCAN"}, "the_lower_barrier_on_the_curves_is": {"the hole's": "HSE06, DD-r²SCAN, HISS and r²SCAN"}, "the_electron's_capture_is": {"inverted": "HSE06, DD-r²SCAN, HISS and r²SCAN"}, "the_hole's_capture_is": {"not inverted": "HSE06 and r²SCAN", "inverted": "DD-r²SCAN and HISS"}, "range_of_λ_among_the_hybrids_as_percent_of_its_mean": 15}, "atoms_in_HSE06": {"orbital_that_takes_the_carrier": "By Löwdin's projections at x = 0.5 and one k-point, which can make like atoms differ, it has 61% on O2 (mostly p), 14% on O13 (mostly p) and 6% on O6 (mostly p), and 5% on the half of the atoms that is furthest from the defect.", "columns": "atom | place at x = 0, in Å from the defect's middle | move to x = 1, in Å | moments at x = 0 and 1, in μB | Bader charges likewise", "nearest_atoms": ["Sc1 | 0.18 1.40 1.32 | -0.06 -0.14 -0.02 | 0.00 0.00 | 2.17 2.18", "Y1 | -0.18 -1.40 -1.32 | -0.01 0.03 0.09 | 0.01 0.00 | 2.27 2.27", "O1 | -1.28 2.30 2.53 | -0.02 -0.02 -0.01 | 0.00 0.00 | -1.38 -1.38", "O2 | -0.92 -0.28 0.63 | 0.07 -0.11 0.05 | 0.73 0.00 | -0.90 -1.39", "O3 | 1.21 2.69 -0.02 | -0.02 -0.03 0.00 | 0.00 0.00 | -1.39 -1.40", "O4 | 1.38 2.67 2.54 | -0.01 -0.02 0.00 | 0.00 0.00 | -1.38 -1.38", "O5 | 0.70 0.38 -2.12 | 0.00 0.00 0.00 | 0.00 0.00 | -1.38 -1.38", "O6 | 1.75 0.20 0.46 | 0.08 0.01 -0.01 | 0.04 0.00 | -1.37 -1.39", "O7 | 0.64 0.28 3.10 | 0.00 0.00 0.04 | 0.01 0.00 | -1.36 -1.36", "O8 | 1.20 -2.48 0.04 | 0.03 -0.02 0.00 | 0.01 0.00 | -1.40 -1.40", "O9 | -1.34 -2.85 -2.61 | 0.00 0.01 0.01 | 0.00 0.00 | -1.41 -1.41", "O10 | -2.04 -0.36 -2.09 | -0.02 0.00 0.01 | 0.01 0.00 | -1.37 -1.38", "O11 | 1.43 -2.48 -2.60 | 0.00 0.00 0.01 | 0.00 0.00 | -1.39 -1.39", "O12 | -1.48 2.31 -0.05 | -0.03 0.01 -0.01 | 0.02 0.00 | -1.38 -1.38", "Hf1 | -2.58 -1.50 1.32 | 0.08 0.09 -0.04 | 0.00 0.00 | 2.76 2.76", "O13 | -3.32 0.24 0.53 | -0.13 0.02 0.00 | 0.14 0.00 | -1.31 -1.39", "Hf2 | -5.15 1.29 1.27 | -0.01 -0.01 -0.01 | 0.01 0.00 | 2.77 2.77"]}, "curves_in_HSE06": {"columns": "x | Q in u½Å | the cell's energy in eV above its own minimum, of Sc_Hf–Y_Zr(-1) | of Sc_Hf–Y_Zr(-2). Brackets mark a point that the curve leaves out, as one charge's electrons are changing their state there or before it, and a dash one that wasn't obtained.", "points": ["-1.68 | -4.55 | 2.601 | 6.924", "-1.24 | -3.35 | 1.401 | 4.903", "-0.81 | -2.20 | 0.602 | 3.278", "-0.40 | -1.09 | 0.145 | 1.994", "0.00 | 0.00 | 0.000 | 1.034", "0.25 | 0.68 | 0.056 | 0.588", "0.50 | 1.36 | 0.217 | 0.265", "0.75 | 2.03 | 0.464 | 0.067", "1.00 | 2.71 | (0.741) | 0.000", "1.36 | 3.69 | (0.968) | 0.145", "1.73 | 4.70 | – | 0.607", "2.11 | 5.72 | – | 1.407", "2.50 | 6.76 | – | 2.607"]}, "host_crystal": {"primitive_cell_Å": ["0.0000 5.0511 0.0000", "-0.0077 0.0000 5.0781", "5.2654 0.0000 -0.0080"], "supercell_matrix": [[-2, 1, -1], [1, -2, -1], [-1, -2, 1]], "nearest_image_Å": 12.5, "means_over_directions_in_r²SCAN": {"optical_permittivity": 4.88, "static_permittivity": 23.6, "mean_longitudinal_optical_phonon_meV": 83}, "masses_of_one_band_and_valley_in_HSE06": {"electron": {"density_of_states": 1.8, "harmonic_mean": 1.8}, "hole": {"density_of_states": 2.5, "harmonic_mean": 1.7}}}, "notes_on_the_results": {"notes_with_values_in_HSE06_unless_they_name_another_method": ["Sc_Hf–Y_Zr(-1) is never the lowest charge (a negative U), by at least 0.25 eV: 0 and -2 are equal at 1.21 eV from the valence band's edge.", "This Sc_Hf–Y_Zr(-2) lies 0.04 eV above the lowest that was found at that charge. The level between the two charges' lowest states is at 0.96 eV from the valence band's edge.", "In the search for starts this pair at -2 lay above its separated parts at every Fermi level, so there it isn't bound, and would last only while they can't move."]}, "run_times": ["HSE06 relaxation and search for lower electronic states in our DFT code, 3 runs (144 atoms): 29 to 34 s each on one H100.", "HSE06 in our DFT code: both charges' relaxations, the points of both curves, and the searches for lower electronic states (144 atoms): 280 s on one H100.", "HSE06 relaxation of the perfect supercell, and band edges in the primitive cell, in our DFT code (144 atoms): 24 s on one H200.", "HSE06 electron–phonon couplings with the band edges in our DFT code (144 atoms): 167 s on one H100.", "DD-r²SCAN in our DFT code: both charges' relaxations, the points of both curves, and the searches for lower electronic states (144 atoms): 280 s on one H100.", "DD-r²SCAN relaxation of the perfect supercell, and band edges in the primitive cell, in our DFT code (144 atoms): 24 s on one H200.", "HISS in our DFT code: both charges' relaxations, the points of both curves, and the searches for lower electronic states (144 atoms): 377 s on one H100.", "HISS relaxation of the perfect supercell, and band edges in the primitive cell, in our DFT code (144 atoms): 34 s on one H200.", "r²SCAN in our DFT code: both charges' relaxations, the points of both curves, and the searches for lower electronic states (144 atoms): 829 s on 32 vCPUs (Intel Xeon 6975P-C).", "r²SCAN relaxation of the perfect supercell, and band edges in the primitive cell, in our DFT code (144 atoms): 17 s on 32 vCPUs (AMD EPYC)."]}